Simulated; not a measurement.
{"formula": "Cs2Hg3S4", "space_group": "Ibam", "property": "relaxed structure and ground state", "method": {"name": "BEEF-vdW", "program": "VASP 6.6.1", "in_general": "The crystal is relaxed with density functional theory in VASP, a plane-wave PAW code, using BEEF-vdW, a nonlocal van der Waals functional that was trained on molecules, solids and surfaces, with spin. DFT starts from a learned potential's guess (PET-MAD or PET-OMat) where that lies near the starting structure, and from the starting structure too where the guess goes far. A few collinear magnetic orders are tried wherever a moment survives, and the relaxation keeps the starting symmetry unless such an order lowers it. All this is at 0 K, for perfectly ordered crystals, without zero-point energy, spin–orbit coupling or a Hubbard U. VASP gives the energies, forces and stresses, and our own optimiser moves the atoms and the cell, with the stress corrected for the finite cutoff."}, "structure": {"cell": {"a": 6.493, "b": 12.131, "c": 14.842}, "sites": [["Cs", "8j", 0.2423, 0.3775, 0], ["Hg", "4a", 0, 0, 0.25], ["Hg", "8g", 0, 0.3485, 0.25], ["S", "16k", 0.2272, 0.1292, 0.1433]], "relaxed_in": "BEEF-vdW", "starting_structure": "a measured one from the Crystallography Open Database", "before_relaxation": {"space_group": "Ibam", "cell": {"a": 6.278, "b": 11.601, "c": 14.431}, "sites": [["Cs", "8j", 0.2418, 0.3788, 0], ["Hg", "4a", 0, 0, 0.25], ["Hg", "8g", 0, 0.3402, 0.25], ["S", "16k", 0.2205, 0.1316, 0.143]]}}, "values": {"volume_Å3_per_atom": 32.48, "density_g_per_cm3": 5.66, "formation_energy_eV_per_atom": -0.547, "band_gap_eV": 1.81, "least_direct_gap_eV": 1.81, "magnetic_order": "none"}, "measured": ["Measured at 293 K: a = 6.278 Å, b = 11.601 Å and c = 14.431 Å (Islam et al., Chemistry of Materials, 2014; COD 4002165). The relaxed volume is 11.2% larger. In the measured cell, the relaxed fractional coordinates put every atom within 0.10 Å of its measured place."], "notes_on_the_results": {"notes": ["Relaxed Cs₂Hg₃S₄: space group Ibam, 18 atoms in the primitive cell, 32.48 Å³ per atom, 5.66 g/cm³", "Neighbours: Cs has 8 S at 3.69 to 3.96 Å [CsS₈ cube]. Hg1 has 4 S at 2.67 Å [HgS₄ tetrahedron]. Hg2 has 2 S at 2.39 Å (167° apart) [2 more S at 3.43 Å]. S has 2 Hg at 2.39 and 2.67 Å (95° apart) and 4 Cs at 3.69 to 3.96 Å. The shortest Hg–Hg distance is 3.67 Å.", "Formation energy: −0.547 eV per atom, from bcc Cs (space group Im-3m), fcc Hg (space group Fm-3m, not its usual form; BEEF-vdW hardly binds mercury, so this is a much expanded insulator, and not the metal) and orthorhombic S₈ (space group Fddd).", "Magnetism: no moments survive from a start with parallel spins.", "Band gap (BEEF-vdW): 1.81 eV, direct, at Γ. The valence bands are as high at a point near k = (0.22, 0, 0), to within 0.01 eV. Here k is in the reciprocal axes of the conventional cell."]}, "run_times": {"this_calculation": ["VASP, BEEF-vdW single point, 2 runs (18 atoms): 2.7 min (12 k-points, spin-polarised, light settings) and 2.9 min (45 k-points) on 32 vCPUs (AMD EPYC).", "The learned potential PET-OMat, finite-difference Hessian to precondition DFT's relaxation (18 atoms): 8 s on 4 vCPUs (AMD EPYC).", "VASP, BEEF-vdW relaxation (18 atoms, 12 k-points, 4 steps): 4.2 min on 32 vCPUs (Intel Xeon).", "VASP, BEEF-vdW single point with band energies (18 atoms, 24 k-points, bands at 69 k-points): 6.2 min on 32 vCPUs (AMD EPYC).", "Together these used 8.5 vCPU-hours."]}}